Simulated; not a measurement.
{"formula": "NdTe2", "space_group": "P4/nmm", "property": "relaxed structure and ground state", "method": {"name": "PBEsol", "program": "VASP 6.6.1", "in_general": "The crystal is relaxed with density functional theory in VASP, a plane-wave PAW code, using PBEsol, a GGA functional, with spin. DFT starts from a learned potential's guess (PET-MAD or PET-OMat) where that lies near the starting structure, and from the starting structure too where the guess goes far. A few collinear magnetic orders are tried wherever a moment survives, and the relaxation keeps the starting symmetry unless such an order lowers it. All this is at 0 K, for perfectly ordered crystals, without zero-point energy, spin–orbit coupling, a Hubbard U or long-range dispersion forces. VASP gives the energies, forces and stresses, and our own optimiser moves the atoms and the cell, with the stress corrected for the finite cutoff.", "caveats": ["Holding 4f in the core can leave false steps in formation energy against La and Lu, which keep it in the valence. We haven't measured them in PBEsol. A frozen 4f shell overstates the lanthanides' contraction. In our r²SCAN tests against measured cells, insulators' volumes were typically 2% too large with Pr or Nd and 1 to 2% too small with Dy to Tm, against 0.5% too large with Y, La or Lu.", "Our PAW files hold the 4f electrons of Nd in the core, as those of a trivalent ion, so its 4f moments and levels are left out unless a method treats that shell by name."]}, "notes": ["Nd is calculated as trivalent, with its 4f electrons held in the core, so their moment and levels are left out.", "Holding 4f in the core can leave false steps in formation energy against La and Lu, which keep it in the valence. We haven't measured them in PBEsol. A frozen 4f shell overstates the lanthanides' contraction. In our r²SCAN tests against measured cells, insulators' volumes were typically 2% too large with Pr or Nd and 1 to 2% too small with Dy to Tm, against 0.5% too large with Y, La or Lu."], "structure": {"origin_choice": 2, "cell": {"a": 4.431, "c": 9.053}, "sites": [["Nd", "2c", 0.25, 0.25, 0.2721], ["Te", "2a", 0.75, 0.25, 0], ["Te", "2c", 0.25, 0.25, 0.6301]], "relaxed_in": "PBEsol", "starting_structure": "a calculated one from the Materials Project", "before_relaxation": {"space_group": "P4/nmm", "origin_choice": 2, "cell": {"a": 4.514, "c": 9.171}, "sites": [["Nd", "2c", 0.25, 0.25, 0.2721], ["Te", "2a", 0.75, 0.25, 0], ["Te", "2c", 0.25, 0.25, 0.6297]]}}, "values": {"volume_Å3_per_atom": 29.62, "density_g_per_cm3": 7.46, "formation_energy_eV_per_atom": -1.289, "band_gap_eV": 0.0, "magnetic_order_without_4f_moments": "none"}, "notes_on_the_results": {"notes": ["Relaxed NdTe₂: space group P4/nmm, 6 atoms in the primitive cell, 29.62 Å³ per atom, 7.46 g/cm³", "Neighbours: Nd has 9 Te (1 at 3.24, 4 at 3.26 and 4 at 3.31 Å). Te1 has 4 Te at 3.13 Å and 4 Nd at 3.31 Å. Te2 has 5 Nd (1 at 3.24 and 4 at 3.26 Å).", "Formation energy: −1.289 eV per atom, from double hcp Nd (space group P6_3/mmc) and trigonal Te (space group P3_121).", "Magnetism: no moments. No lower state came from starting with parallel spins. Nd's 4f moment is left out, since its 4f electrons are held in the core.", "Band gap (PBEsol): none, so it is a metal. The density of states at the Fermi level, averaged over about 0.1 eV, is 0.19 per eV per atom."]}, "run_times": {"this_calculation": ["The learned potential PET-OMat, first guess at the structure, which DFT may not use (6 atoms): 10 s on 4 vCPUs (AMD EPYC).", "VASP, PBEsol single point, 4 runs (6 atoms): from 13 s (32 k-points, spin-polarised, light settings) to 29 s (128 k-points, spin-polarised, light settings) on 16 vCPUs, summing to 83 s.", "The learned potential PET-OMat, finite-difference Hessian to precondition DFT's relaxation, 2 runs (6 atoms): 9 s each on 4 vCPUs (Intel Xeon).", "VASP, PBEsol relaxation, 2 runs (6 atoms): 46 s (294 k-points, 3 steps) and 60 s (128 k-points, 4 steps) on 16 vCPUs.", "VASP, PBEsol single point with band energies (6 atoms, 294 k-points, bands at 72 k-points): 46 s on 16 vCPUs (Intel Xeon).", "Together these used 65 vCPU-minutes."]}}